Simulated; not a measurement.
{"formula": "ZrTi3Se6", "space_group": "R-3", "property": "band gap", "method": {"name": "HSE06, without phonons or spin–orbit coupling", "program": "dft", "known_error": "In our tests on 44 magnetic insulators of 3d metals, HSE06 missed the measured gap, mostly an edge of absorption, by 0.7 eV on average, and was usually too wide."}, "notes": ["Whether the gap is direct is judged in the zone of the magnetic cell, which is twice as large as the crystal's primitive cell and folds its bands.", "HSE06 can hold up moments and open a false gap in a compound that is really a metal, as many with one d electron or a mixed valence are.", "The remaining notes are on the crystal's structure and ground state.", "Without a U, r²SCAN can turn an insulating sulfide or selenide with moments into a metal, as r²SCAN did GaV₄S₈ in our tests, though most such metals had no gap in HSE06 either.", "r²SCAN can give a metal moments that are too large, or that the real one lacks, and can choose the wrong order."], "caution": "The crystal's structure or ground state is in some doubt; see the notes after the results.", "structure": {"cell": {"a": 6.36, "c": 18.746}, "sites": [["Zr", "3a", 0, 0, 0], ["Ti", "3b", 0, 0, 0.5], ["Ti", "6c", 0, 0, 0.1637], ["Se", "18f", 0.0019, 0.3405, 0.9145]], "relaxed_in": "r²SCAN", "starting_structure": "a calculated one from the Open Quantum Materials Database"}, "values": {"band_gap_eV": 0.32, "gap_type": "indirect", "least_direct_gap_eV": 0.49, "sizes_of_the_largest_moments_within_atomic_spheres_μB": {"Ti": 1.12}}, "ground_state": {"method": "r²SCAN", "program": "dft", "energy_above_hull_meV_per_atom": 35, "band_gap_eV": 0.0, "magnetic_order": "antiferromagnetic", "kind_of_order_is_decided_in_this_method": false}, "notes_on_the_results": {"notes": ["The remaining notes are on the crystal's structure and ground state.", "The magnetic order is undecided, since the lowest states are too close to rank with confidence.", "In its magnetic order, a distortion shifts atoms by up to 0.04 Å, which is averaged out in the structure that is given."]}, "run_times": {"this_property": ["HSE06 single point with band energies, 3 runs (20 atoms, 48 k-points, spin-polarised): from 4.2 min (bands at 10 k-points) to 4.6 min (bands at 7 k-points) on 32 vCPUs (AMD EPYC), summing to 13 min.", "PBEsol+U single point, 2 runs (20 atoms, 8 k-points, spin-polarised): 19 to 37 s each on 4 vCPUs (AMD EPYC).", "PBEsol+U search for the lowest filling of the orbitals (20 atoms, 8 k-points, spin-polarised, light settings): 6.5 min on 4 vCPUs (AMD EPYC).", "Together these used 7.5 vCPU-hours."]}}